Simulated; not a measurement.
{"formula": "KTl2MoF6", "space_group": "Fm-3m", "property": "surface energy and band edges", "of": {"face": "(1 0 0)", "termination": "half a plane of Tl, with F at 0.21 Å beneath it as cut"}, "method": {"name": "r²SCAN+U (U = 2.7 eV on Mo) on a slab", "program": "dft"}, "notes": ["Those differ slightly, which adds to the error of any difference between the runs, and can by itself fail a check.", "The cut leaves half of one plane on each side, and a face that ends in a whole plane can have very different values.", "The cut breaks 29.3 Tl–F (3.21 Å) and 4.9 K–F (2.47 Å) bonds per nm², for the two new faces together.", "With a U, the d or f electrons at a face may have several states, and no other was sought.", "The slab is bare and stoichiometric. A learned potential (PET-OMat) chose its cut and starting positions, from which r²SCAN+U relaxed it, with its middle held.", "The values leave out spin–orbit coupling.", "The remaining notes are on the crystal's structure and ground state.", "The gap in r²SCAN+U may be too narrow, but a U on Mo or W can also open a gap in a crystal that is really a metal.", "r²SCAN+U can choose the wrong magnetic order, or give one to a crystal that really has none."], "caution": "Some of these results are doubtful; see the notes after them.", "values": {"surface_energy_J_per_m2": null, "ionisation_energy_eV": null, "electron_affinity_eV": null}, "structure": {"cell": {"a": 9.056}, "sites": [["K", "4a", 0, 0, 0], ["Tl", "8c", 0.25, 0.25, 0.25], ["Mo", "4b", 0.5, 0.5, 0.5], ["F", "24e", 0.2731, 0, 0]], "relaxed_in": "r²SCAN+U (U = 2.7 eV on Mo)", "starting_structure": "a measured one from the Crystallography Open Database", "slab": {"atoms": 100, "thickness_A": 22.6, "surface_cell": {"a": 9.06, "b": 9.06, "gamma": 90.0}}}, "ground_state": {"method": "r²SCAN+U", "program": "dft", "energy_above_hull_meV_per_atom": 14, "magnetic_order": "ferromagnetic", "kind_of_order_is_decided_in_this_method": false}, "notes_on_the_results": {"notes": ["More than 3.5 Å below the face, neighbouring atoms move 0.8 Å against each other as the slab relaxes, so it may no longer be a piece of this crystal. So its figures are unreliable, and none is given as a value.", "The remaining notes are on the crystal's structure and ground state.", "The magnetic order is undecided, since the lowest states are too close to rank with confidence."], "on_the_method": {"known_error": "None applies, since it gives no value."}}, "run_times": {"this_property": ["The learned potential PET-OMat, first guess at the structure, which DFT may not use (10 atoms): 7 s on 4 vCPUs (Intel Xeon).", "The learned potential PET-OMat, screening and relaxations of candidate slabs, 3 runs (at most 96 atoms): from 2.0 min (1 face) to 4.5 min (7 faces) on 16 vCPUs, summing to 9.2 min.", "r²SCAN+U relaxation in a fixed cell, 5 runs (spin-polarised, cell with vacuum): from 42 s (40 atoms, 6 k-points, 6 steps) to 2.3 min (60 atoms, 6 k-points, 10 steps) on 16 vCPUs, summing to 7.0 min.", "r²SCAN+U relaxation in a fixed cell (60 atoms, 4 k-points, spin-polarised, cell with vacuum, 5 steps): 3.4 min on 4 vCPUs (Intel Xeon 6975P-C).", "r²SCAN+U single point, 5 runs (spin-polarised, cell with vacuum): from 41 s (60 atoms, 12 k-points) to 2.3 min (100 atoms, 9 k-points) on 16 vCPUs (AMD EPYC), summing to 5.7 min.", "r²SCAN+U single point, 5 runs (spin-polarised): from 18 s (20 atoms, 54 k-points) to 3.0 min (60 atoms, 9 k-points, cell with vacuum) on 4 vCPUs, summing to 4.8 min.", "r²SCAN+U single point with band energies, 3 runs (spin-polarised, cell with vacuum): from 67 s (60 atoms, 12 k-points, bands at 14 k-points) to 2.7 min (100 atoms, 9 k-points, bands at 12 k-points) on 16 vCPUs (AMD EPYC), summing to 5.2 min.", "r²SCAN+U single point with band energies (10 atoms, 4×4×4 k-mesh, bands at 1 k-point, spin-polarised): 8 s on 4 vCPUs (AMD EPYC).", "HSE06 single point (10 atoms, 4×4×4 k-mesh, spin-polarised): 11 s on 16 vCPUs (AMD EPYC).", "PBEsol+U single point (10 atoms, 16 k-points, spin-polarised): 6 s on 4 vCPUs (AMD EPYC).", "HSE06 single point (10 atoms, 4×4×4 k-mesh, spin-polarised): 26 s on 16 vCPUs (AMD EPYC).", "HSE06 single point (40 atoms, 4 k-points, spin-polarised, cell with vacuum): 95 s on 16 vCPUs (AMD EPYC).", "Together these used 8.4 vCPU-hours.", "These runs were for 3 cuts of its faces together."]}}